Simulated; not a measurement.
{"material": "amorphous SiO₂/largely crystalline HfO₂ with an oxide layer of 50% Gd and 50% Sc, at 3.6×10¹⁴ cations/cm²", "family": "thinner and thicker dipole layers between amorphous silica and largely crystalline hafnia", "design": {"dopant": "Gd", "codopant": "Sc", "share": 50, "cations": 4}, "added_cations_1e14_per_cm2": {"Gd": 1.81, "Sc": 1.81}, "method": "Learned potentials made this structure. NEP89 quenched the two films, and PET-MAD relaxed them, and then, with every mass set to 25 u, melted the middle of the stack at 5000 K, held it at 3200 K for 4.5 ps, cooled it to 1400 K in 9 ps and then to 100 K, and relaxed it. r²SCAN in VASP at 420 eV (PAW, Γ point, dipole correction) then relaxed it for up to 12 steps, towards 0.12 eV/Å. Atoms tagged 0 stayed where the potentials put them, and those tagged 2 moved as one body. A threshold shift is the vacuum step of a blank, which is the same stack with a layer of HfO₂, less this stack's. The learned potential is poor for open 4f shells, so it melted Y in place of Gd, and only the DFT relaxation tells the two apart. There Gd is trivalent, with its 4f electrons held in the core, so their levels are left out of the gap. Our DFT code has no PAW file of Eu, Gd or Yb with 4f in the core, so VASP calculated these cells. The undoped ones are our DFT code's. The blank's layer has as many cations as this one. What HSE06 adds to the blank is taken from a blank with eight. No cell was tested for whether bonds still join the silica to the hafnia.", "check_against_measurements": {"summary": "At these doses this method failed its check, on La, Al and Y. With 4 cations their shifts from the blank were 0.165 V off (root mean square), where predicting no shift gives 0.166, and with 12 they were 0.37 V off, against 0.29. From the stack with no layer, which wasn't the check's zero, they were 0.05 and 0.20 V off. At both doses the three came out in the measured order, and differences between them were 0.04 and 0.31 V off, against 0.26 and 0.47 for predicting none. The measured values were interpolated or scaled from other doses. The other elements, and the gap, thickness and energy, are unchecked.", "properties": {}}, "limits": "There is no silicon channel, gate metal or fixed charge, and the layer was put at the interface by hand. The potentials have no explicit long-range electrostatics. PET-MAD's energies favour large dipoles more than r²SCAN's do, so it probably exaggerates differences between layers. The slab's free faces can set its gap. The melt's height is fixed by an assumed volume for each oxide, which the added thickness mostly repeats.", "zero_of_the_shifts": "The blank only adds HfO₂ to HfO₂, which should shift nothing, yet its vacuum step lies 0.21 ± 0.05 V from that of the stack with no layer, for an unknown cause. So the zero of these shifts is unsure by about that much, and those from the blank were mostly more negative than the measured ones. This layer's mean shift is negative from the blank and positive from the stack with no layer, so the calculation doesn't show which way it moves a threshold.", "cells": 128, "threshold_shift_V": {"mean": -0.132, "standard_error": 0.083}, "added_thickness_angstrom": {"mean": 1.23, "standard_error": 0.023}, "slab_gap_r2SCAN_plus_HSE06_opening_eV": {"mean": 4.992, "standard_error": 0.064}, "energy_per_cation_from_crystalline_oxide_eV": {"mean": 0.019, "standard_error": 0.062}, "single_cells_shifts_V": [-0.83, -0.69, 1.41, 0.14, -1.03, 1.16, -0.32, -0.04, 0.43, -1.55, 0.36, -0.92, 1.0, -0.77, 0.46, -0.17, 0.35, -2.0, 1.93, 0.89, -1.83, -0.22, 0.58, -0.98, 0.36, 0.09, 0.78, -1.82, 0.67, -1.3, -0.16, 0.11, -0.08, -1.62, -1.94, -1.01, -1.06, -0.35, -0.81, -0.65, -0.06, 0.77, -0.18, 0.12, 1.19, 0.51, -0.66, -0.23, -0.2, 1.57, -0.44, -1.96, 1.11, -0.65, 2.46, -1.19, -0.75, -0.41, -2.14, -0.4, -0.04, 0.45, 0.12, -0.62, -0.11, -1.72, -1.28, 0.11, 0.22, 0.99, 0.29, -0.68, 0.42, -1.3, -1.1, 1.22, 0.58, -2.25, 0.35, -0.96, 1.09, 0.87, -0.83, 0.98, 0.38, 0.78, -1.89, 0.52, 0.64, -0.11, 0.62, 0.04, -0.52, 1.88, -0.83, 0.51, -0.49, 1.13, -1.0, -1.56, -0.04, -0.99, 0.46, 0.87, -1.31, -0.65, -0.19, 0.28, -0.09, 0.74, -0.31, 0.29, -0.29, -0.08, 0.28, -0.13, -1.63, 0.83, 0.49, -0.12, 1.25, 0.44, -1.0, -0.36, 0.09, -0.55, 0.69, 0.14], "report": "Means over 128 cells, each ± its standard error. Learned potentials melted, quenched and relaxed them, and r²SCAN relaxed their middles further.\nThreshold shift from the blank: −0.13 ± 0.08 V. Single cells scatter by 0.93 V, with quartiles of −0.78, −0.09 and +0.49 V.\nThat is a dipole of −0.10 ± 0.06 D for each added cation, counted positive where the hafnia's side is positive.\nFrom the stack with no layer, the shift would be +0.08 ± 0.08 V. At this dose that zero came nearer the measurements, on the three elements that were compared. The two zeros give opposite signs here.\nFormal ionic charges on the same atoms, with no electronic screening, would give −0.02 ± 0.34 V from the blank.\nMeasured with Gd alone, in other stacks: about −0.35 V from a cap of unknown dose, though +0.11 V without the gate's silicon overlayer (Caraveo-Frescas et al., Applied Physics Letters, 2012).\nMeasured with Sc alone, in other stacks: −0.05 V for a whole film of its oxide, with fixed charge taken out (Adachi et al., ECS Transactions 11(4), 157, 2007).\nGd: effective coordination number 5.2, with Gd–O bonds of 2.29 Å. Of its oxygens, 49% also bind Si and 65% Hf. Its depths have a standard deviation of 1.5 Å.\nSc: effective coordination number 4.6, with Sc–O bonds of 2.06 Å. Of its oxygens, 49% also bind Si and 63% Hf. Its depths have a standard deviation of 1.7 Å.\nAgainst the stack with no layer, Si–O–Si bridges change by −1.9 ± 0.2 a cell, and oxygens on just one Si by +3.8 ± 0.4. Against the blank, whose HfO₂ itself opens about two bridges, they change by −0.3 ± 0.2 and +0.7 ± 0.4.\nThickness added to the stack with no layer: +1.23 ± 0.02 Å. The melt was held 1.24 Å taller, by an assumed 34.1 Å³ for each added cation with its oxygen, so this thickness mostly repeats an input.\nGap of the whole slab: 4.99 ± 0.06 eV, against 5.13 in the blank. It is r²SCAN's mean of 3.91 eV, plus the 1.09 eV that HSE06 adds in 4 of the cells.\nIn r²SCAN the highest filled state lies 94% on O, with 29% in the two unmelted outer layers. In r²SCAN the lowest empty state lies 66% on Hf, 17% on O, 11% on Sc, with 58% in the two unmelted outer layers. A state's shares are of its weight inside VASP's PAW spheres, and another division would give other shares.\nEnergy to take in a cation from Gd₂O₃ (space group 206, relaxed in r²SCAN in VASP) and Sc₂O₃ (space group 206, relaxed in r²SCAN in VASP): +0.02 ± 0.06 eV. It includes what the fast quench leaves in the glass.\nThe learned potential is poor for open 4f shells, so it melted Y in place of Gd, and only the DFT relaxation tells the two apart. The undoped ones are our DFT code's.\nThe blank's layer has as many cations as this one. What HSE06 adds to the blank is taken from a blank with eight. No cell was tested for whether bonds still join the silica to the hafnia.\nr²SCAN's root mean square force on the melted atoms was 0.26 eV/Å before it relaxed them. The largest force left in a cell has a median of 0.21 eV/Å, and is at most 1.94.", "run_times": ["melt and quench of 2 cells with the learned potential PET-MAD, 64 runs (154 atoms): 2,725 to 5,747 s each on 4 vCPUs (AMD EPYC, Intel Xeon).", "r²SCAN relaxation in VASP, 128 runs (154 atoms): 889 to 4,118 s each on 16 vCPUs (AMD EPYC, Intel Xeon).", "HSE06 single point in VASP, 4 runs (154 atoms): 1,072 to 1,148 s each on 16 vCPUs (AMD EPYC, Intel Xeon)."]}